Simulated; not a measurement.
{"formula": "SmAlO3", "space_group": "Pnma", "property": "relaxed structure and ground state", "method": {"name": "vdW-DF3-opt2", "program": "VASP 6.6.1", "in_general": "The crystal is relaxed with density functional theory in VASP, a plane-wave PAW code, using vdW-DF3-opt2, a nonlocal van der Waals functional, with spin. DFT starts from a learned potential's guess (PET-MAD or PET-OMat) where that lies near the starting structure, and from the starting structure too where the guess goes far. A few collinear magnetic orders are tried wherever a moment survives, and the relaxation keeps the starting symmetry unless such an order lowers it. All this is at 0 K, for perfectly ordered crystals, without zero-point energy, spin–orbit coupling or a Hubbard U. VASP gives the energies, forces and stresses, and our own optimiser moves the atoms and the cell, with the stress corrected for the finite cutoff.", "caveats": ["Holding 4f in the core can leave false steps in formation energy against La and Lu, which keep it in the valence. We haven't measured them in vdW-DF3-opt2. A frozen 4f shell overstates the lanthanides' contraction. In our r²SCAN tests against measured cells, insulators' volumes were typically 2% too large with Pr or Nd and 1 to 2% too small with Dy to Tm, against 0.5% too large with Y, La or Lu.", "Our PAW files hold the 4f electrons of Sm in the core, as those of a trivalent ion, so its 4f moments and levels are left out unless a method treats that shell by name."]}, "notes": ["Sm is calculated as trivalent, with its 4f electrons held in the core, so their moment and levels are left out.", "Holding 4f in the core can leave false steps in formation energy against La and Lu, which keep it in the valence. We haven't measured them in vdW-DF3-opt2. A frozen 4f shell overstates the lanthanides' contraction. In our r²SCAN tests against measured cells, insulators' volumes were typically 2% too large with Pr or Nd and 1 to 2% too small with Dy to Tm, against 0.5% too large with Y, La or Lu."], "values": {"volume_Å3_per_atom": 10.5, "density_g_per_cm3": 7.13, "formation_energy_eV_per_atom": -3.546, "band_gap_eV": 4.71, "least_direct_gap_eV": 4.71, "magnetic_order_without_4f_moments": "none"}, "structure": {"cell": {"a": 5.303, "b": 7.484, "c": 5.292}, "sites": [["Sm", "4c", 0.0314, 0.25, 0.4925], ["Al", "4a", 0, 0, 0], ["O", "4c", 0.4891, 0.25, 0.569], ["O", "8d", 0.2209, 0.537, 0.7216]], "relaxed_in": "vdW-DF3-opt2", "starting_structure": "a measured one from the Crystallography Open Database", "before_relaxation": {"space_group": "Pnma", "cell": {"a": 5.29, "b": 7.474, "c": 5.291}, "sites": [["Sm", "4c", 0.024, 0.25, 0.495], ["Al", "4a", 0, 0, 0], ["O", "4c", 0.4903, 0.25, 0.5644], ["O", "8d", 0.223, 0.5335, 0.7234]]}}, "measured": ["Measured at an unlisted temperature: a = 5.290 Å, b = 7.474 Å and c = 5.291 Å (Marezio et al., Journal of Solid State Chemistry 4, 11, 1972; COD 1524853). The relaxed volume is 0.4% larger. In the measured cell, the relaxed fractional coordinates put every atom within 0.05 Å of its measured place."], "notes_on_the_results": {"notes": ["Relaxed SmAlO₃: space group Pnma, 20 atoms in the primitive cell, 10.50 Å³ per atom, 7.13 g/cm³", "Neighbours: Sm has 10 O at 2.33 to 2.98 Å [2 more O at 3.10 Å]. Al has 6 O (2 at 1.90 and 4 at 1.91 Å) [AlO₆ octahedron]. O1 has 2 Al at 1.91 Å (158° apart) and 4 Sm (2 at 2.33 to 2.46 and 2 at 2.90 to 2.98 Å). O2 has 2 Al at 1.90 and 1.91 Å (159° apart) and 3 Sm (1 at 2.37, 1 at 2.51 and 1 at 2.66 Å). The shortest Sm–Al distance is 3.11 Å, Sm–Sm 3.69 Å and Al–Al 3.74 Å.", "Formation energy: −3.546 eV per atom, from rhombohedral Sm (space group R-3m), fcc Al (space group Fm-3m) and O₂ molecules.", "Magnetism: no moments survive from a start with parallel spins. Sm's 4f moment is left out, since its 4f electrons are held in the core.", "Band gap (vdW-DF3-opt2): 4.71 eV, direct, at Γ. The valence bands are as high at the zone-boundary point k = (0.5, 0, 0.5), to within 0.01 eV. Here k is in the reciprocal axes of the conventional cell."]}, "run_times": {"this_calculation": ["The learned potential PET-OMat, first guess at the structure, which DFT may not use (20 atoms): 14 s on 4 vCPUs (AMD EPYC).", "VASP, vdW-DF3-opt2 single point, 2 runs (20 atoms): 39 s (24 k-points, spin-polarised, light settings) and 55 s (96 k-points) on 32 vCPUs (Intel Xeon).", "The learned potential PET-OMat, finite-difference Hessian to precondition DFT's relaxation (20 atoms): 10 s on 4 vCPUs (Intel Xeon).", "VASP, vdW-DF3-opt2 relaxation (20 atoms, 24 k-points, 3 steps): 94 s on 32 vCPUs (Intel Xeon).", "VASP, vdW-DF3-opt2 single point with band energies (20 atoms, 54 k-points, bands at 117 k-points): 2.4 min on 32 vCPUs (Intel Xeon).", "Together these used 3.0 vCPU-hours."]}}